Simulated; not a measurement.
{"formula": "Dy2OS2", "space_group": "P2_1/c", "property": "point defect", "of": {"defect": "F on O's site"}, "method": {"name": "DD-RSH-CAM supercell at one k-point, with the atoms held where r²SCAN left them after a search in PBEsol, and corrected for its size", "program": "VASP 6.6.1, with our DFT code for the band gap and the permittivities, and pydefect 0.10.1 for the correction", "known_error": "Seventeen donors' levels were 0.19 eV from measured ones on average, but the six deeper than 0.1 eV were 0.4 off and the worst 1.7."}, "notes": ["Charges from +1 to −1 were calculated, in a supercell of 60 atoms whose images lie 9.7 Å apart. There, at one mean-value k-point, away from Γ, VASP relaxed ten defect structures with PBEsol, and then, with r²SCAN, the best at each charge that the defect held. A relaxation stops, often at its first step in the second functional, once it is predicted to gain under 4 meV more in the first or 8 meV in the second, and that gain is counted. One that runs out of steps may have up to 50 meV left. The size correction (after Kumagai and Oba) uses a static permittivity of 15.8 to 16.8 by axis.", "VASP then ran DD-RSH-CAM on two of the defect's structures and on the perfect cell, with the atoms held. Those are the states that were stable in r²SCAN or might become so, and the hybrid hasn't tested any other charge. The valence-band top is the perfect cell's highest level, moved by r²SCAN's step from its k-point to the true top, and the gap of 4.0 eV is DD-RSH-CAM's by our DFT code. The 4f electrons of Dy are held in the core, so any band edge, level or trapping that they would bring is left out. DD-RSH-CAM's share of exact exchange falls from 100% at short range to 17% at long range, which is the inverse of the crystal's electronic permittivity, and is half way between at 0.4 Å.", "The remaining notes are on the crystal's structure and ground state.", "Dy is calculated as trivalent, with its 4f electrons held in the core, so their moment and levels are left out. Its PAW file is pslibrary's, regenerated with an added f projector that was set by agreement with VASP.", "The gap in r²SCAN is usually too narrow, but the 4f levels that are left out, above all Pr's and Tb's, can really lie inside a wide gap, and make the real one narrower still."], "caution": "Some of these results are doubtful; see the notes after them.", "structure": {"cell": {"a": 8.256, "b": 6.879, "c": 6.849, "beta": 99.44}, "sites": [["Dy", "4e", 0.0763, 0.1434, 0.3218], ["Dy", "4e", 0.3613, 0.5539, 0.2497], ["O", "4e", 0.1166, 0.0871, 0.6498], ["S", "4e", 0.1801, 0.6344, 0.5754], ["S", "4e", 0.4236, 0.2229, 0.4697]], "relaxed_in": "r²SCAN", "starting_structure": "a measured one from the Crystallography Open Database"}, "values": {"stable_charges": null, "transition_levels": null}, "ground_state": {"method": "r²SCAN", "program": "our DFT code", "energy_above_hull_meV_per_atom": 9, "magnetic_order_without_4f_moments": "none"}, "notes_on_the_results": {"notes": ["Its levels in DD-RSH-CAM aren't settled, since at a charge of 0 a carrier has a wide orbital, which in so small a cell gains up to 0.3 eV too much by exchange with itself.", "Counting from the valence-band top, the study from r²SCAN's energies, in HSE06's gap of 3.5 eV, has (+1/0) at 3.14 eV. That puts (+1/0) 0.41 eV below HSE06's conduction-band bottom. That study's energy at a charge of 0 isn't plain r²SCAN's, whose self-interaction tends to spread a carrier. The trapped electron's energy is taken from its orbital, as calculated in the same structure without that carrier. Not all of that study's levels are settled.", "These further numbers aren't settled. By DD-RSH-CAM's own states, at +1 and 0, (+1/0) lies 0.46 eV below the conduction-band bottom. The energy of so spread an electron depends on the cell. At its one k-point, the perfect crystal's lowest empty level lies 0.02 eV above the conduction-band bottom, and the electron gains up to 0.29 eV by exchange with itself."]}, "run_times": {"this_property": ["Our DFT code, r²SCAN DFPT permittivity and Born charges with their ground state (20 atoms, 30 k-points, 288-point k-mesh for the field's response in a reduced basis): 7.2 min on 16 vCPUs (AMD EPYC).", "Our DFT code, RPA@r²SCAN dielectric matrix at one q-point with its ground state (20 atoms, 2 k-points, 1,601 empty bands, 150 eV screening cutoff): 56 s on 16 vCPUs (AMD EPYC).", "Our DFT code, DD-RSH-CAM single point (20 atoms, 30 k-points): 2.6 min on 16 vCPUs (AMD EPYC).", "Our DFT code, DD-RSH-CAM's screened stand-in single point with band energies (20 atoms, 30 k-points, bands at 1 k-point): 3.1 min on 16 vCPUs (AMD EPYC).", "Our DFT code, r²SCAN single point (20 atoms, 30 k-points): 12 s on 4 vCPUs (AMD EPYC).", "Our DFT code, HSE06 single point with band energies (20 atoms, 30 k-points, bands at 1 k-point): 2.5 min on 16 vCPUs (AMD EPYC).", "Our DFT code, r²SCAN single point with band energies (20 atoms, 54 k-points, bands at 4 k-points): 19 s on 4 vCPUs (AMD EPYC).", "Our DFT code, r²SCAN DFPT Γ-point phonons, permittivity and Born charges with their ground state (20 atoms, 30 k-points, 288-point k-mesh for the field's response in a reduced basis): 11 min on 16 vCPUs (AMD EPYC).", "pydefect, finite-size charge corrections, 13 runs: 2 to 3 s each on 4 vCPUs, summing to 31 s.", "Its runs, timed or not, include those on the perfect crystal, and the semilocal search for the defect's structures."]}}